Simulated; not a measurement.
{"formula": "Cs3CrBr6", "space_group": "P2_1/c", "property": "Bader charges", "method": {"name": "r²SCAN+U+rVV10 (U = 1 eV on Cr), with Bader's analysis of the density", "program": "our DFT code", "known_error": "In our tests on over 100 crystals, our DFT code's and VASP's mean charges of an element differed by 0.01 e in the median, and by about 0.3 e at most, in perchlorates, where our DFT code's match a calculation with all the electrons."}, "notes": ["A Bader charge is not an oxidation state: in a salt it's usually smaller, and in an alloy it also counts how the atoms share the space.", "Our own script averages the atoms' charges, and gives any maximum of the density on a bond between two like atoms of a non-metal or metalloid to those atoms.", "The remaining notes are on the crystal's structure and ground state.", "In our tests on five chlorides and bromides, the gap in r²SCAN with a U was up to 1.5 eV too narrow.", "r²SCAN+U+rVV10 can choose the wrong magnetic order, or give one to a crystal that really has none."], "caution": "The crystal's structure or ground state is in some doubt; see the notes after the results.", "values": {"mean_charges_e": {"Cs": 0.85, "Cr": 1.52, "Br": -0.68}, "mean_basin_volumes_Å3": {"Cs": 39.7, "Cr": 10.2, "Br": 40.8}}, "structure": {"cell": {"a": 7.781, "b": 8.489, "c": 14.015, "beta": 123.82}, "sites": [["Cs", "2a", 0, 0, 0], ["Cs", "4e", 0.2817, 0.0691, 0.7542], ["Cr", "2d", 0.5, 0, 0.5], ["Br", "4e", 0.2217, 0.0164, 0.2882], ["Br", "4e", 0.2548, 0.6525, 0.0301], ["Br", "4e", 0.3816, 0.2423, 0.0362]], "relaxed_in": "r²SCAN+U+rVV10 (U = 1 eV on Cr)", "starting_structure": "a calculated one from the Alexandria database"}, "ground_state": {"method": "r²SCAN+U+rVV10", "program": "our DFT code", "energy_above_hull_meV_per_atom": 56, "magnetic_order": "antiferromagnetic", "kind_of_order_is_decided_in_this_method": false}, "notes_on_the_results": {"notes": ["The basins leave out 3% of the cell, where the density is under 0.001 electrons per bohr³.", "The remaining notes are on the crystal's structure and ground state.", "The magnetic order is undecided, since the lowest states are too close to rank with confidence. The spins lie 7.8 Å or more apart and hardly couple, so they would be paramagnetic at all but the lowest temperatures."]}, "run_times": {"this_property": ["Our DFT code, r²SCAN+U+rVV10 single point with Bader charges (20 atoms, 60 k-points, spin-polarised): 80 s on 16 vCPUs (AMD EPYC)."]}}